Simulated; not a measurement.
{"formula": "Cs2Sn(PO4)2", "space_group": "P-3", "property": "refractive index and optical absorption", "method": {"name": "r²SCAN by independent particles, moved to HSE06's gap, without excitons, local fields, phonons or spin–orbit coupling", "program": "dft", "known_error": "In our tests on 54 crystals with direct gaps over 1.2 eV, it missed the refractive index measured below the gap by 3% on average, while Abbe numbers were about a quarter too high, and absorption near the edge was often only half the measured."}, "notes": ["The remaining notes are on the crystal's structure and ground state.", "The gap in r²SCAN is typically 20 to 30% too narrow, by our tests."], "structure": {"cell": {"a": 5.146, "c": 9.907}, "sites": [["Cs", "2d", "1/3", "2/3", 0.3585], ["Sn", "1a", 0, 0, 0], ["P", "2d", "1/3", "2/3", 0.8302], ["O", "2d", "1/3", "2/3", 0.6768], ["O", "6g", 0.0825, 0.3569, 0.8803]], "relaxed_in": "r²SCAN", "starting_structure": "a guess, made by putting other elements into another crystal's structure, and relaxing or resizing it with learned potentials"}, "values": {"refractive_index_at_long_wavelengths": 1.61, "electronic_permittivity": 2.6, "refractive_index_at_589_nm": 1.63, "birefringence_at_long_wavelengths": 0.001, "birefringence_at_589_nm": 0.001, "abbe_number": 63, "onset_of_direct_absorption_at_1_per_μm_eV": 6.34, "onset_above_band_gap_eV": 0.59, "onset_of_direct_absorption_at_10_per_μm_eV": 6.63, "direct_absorption_at_589_nm_per_μm": 0, "efficiency_of_an_ideal_solar_cell_0.5_μm_thick_by_direct_absorption_percent": 0.0}, "ground_state": {"method": "r²SCAN", "program": "dft", "energy_above_hull_meV_per_atom": 0, "magnetic_order": "none"}, "notes_on_the_results": {"notes": ["Every transition is moved up by 1.09 eV, which makes the least direct gap 5.75 eV, as in HSE06. That is also its band gap.", "The transition across r²SCAN's least direct gap, at Γ, is forbidden or nearly so: its Kane energy 2|p|²/m is under 0.01 eV. The first transition at that point whose mean Kane energy is 1 eV or more lies 1.67 eV higher.", "Direct absorption that is under 1 per μm, but can still matter in a thick piece, begins at the least direct gap of 5.75 eV.", "Some polarisation reaches 1 per μm at 6.21 eV, and at 6.55 eV all of them do, a spread of 0.34 eV. By axis, it is first reached at 6.55 eV across c and 6.21 eV along c.", "Up to 13 eV, the mean ε₂, smoothed by 0.1 eV, has 5 peaks, of which the lowest in energy and the most prominent are 0.97 at 6.8 eV, 1.2 at 7.4 eV, 1.2 at 8.0 eV and 3.0 at 11.3 eV.", "The onsets share the error of HSE06's gap. In our tests on crystals other than halides to which it gave 4 to 6 eV, HSE06 missed 14 measured band gaps by 0.4 eV on average, nearly always too narrow, and 28 edges of absorption by as much, either way."]}, "run_times": {"this_property": ["HSE06 single point (13 atoms, 32 k-points): 10 s on 16 vCPUs (AMD EPYC).", "r²SCAN single point with independent-particle optics (13 atoms, 75 k-points, 91 bands, k·p interpolation between the k-points): 18 s on 4 vCPUs (AMD EPYC).", "r²SCAN single point with independent-particle optics (13 atoms, 75 k-points, 1 k-point for the optics, 28 empty bands): 14 s on 4 vCPUs (Intel Xeon).", "Together these used 4.8 vCPU-minutes."]}}